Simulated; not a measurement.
{"formula": "ZrO2", "space_group": "P2_1/c", "property": "relaxed structure and ground state", "method": {"name": "LDA", "program": "dft", "in_general": "The crystal is relaxed with density functional theory in a plane-wave PAW code, using LDA, the local density approximation, with spin. DFT starts from a learned potential's guess (PET-MAD or PET-OMat) where that lies near the starting structure, and from the starting structure too where the guess goes far. A few collinear magnetic orders are tried wherever a moment survives, and the relaxation keeps the starting symmetry unless such an order lowers it. All this is at 0 K, for perfectly ordered crystals, without zero-point energy, spin–orbit coupling, a Hubbard U or long-range dispersion forces.", "caveats": ["Its PAW files were made for PBE, and in tests two programs' LDA formation energies typically differed by 0.01 eV per atom, and by 0.02 in oxides."]}, "values": {"volume_Å3_per_atom": 11.35, "density_g_per_cm3": 6.01, "formation_energy_eV_per_atom": -3.819, "band_gap_eV": 3.6, "least_direct_gap_eV": 3.66, "magnetic_order": "none"}, "structure": {"cell": {"a": 5.085, "b": 5.181, "c": 5.24, "beta": 99.51}, "sites": [["Zr", "4e", 0.2223, 0.0425, 0.2907], ["O", "4e", 0.0523, 0.7419, 0.5185], ["O", "4e", 0.4273, 0.1584, 0.663]], "relaxed_in": "LDA", "starting_structure": "a measured one from the Crystallography Open Database", "before_relaxation": {"space_group": "P2_1/c", "cell": {"a": 5.148, "b": 5.21, "c": 5.316, "beta": 99.21}, "sites": [["Zr", "4e", 0.2247, 0.0399, 0.2909], ["O", "4e", 0.051, 0.7401, 0.522], ["O", "4e", 0.432, 0.171, 0.658]]}}, "measured": ["Measured at 298 K: a = 5.148 Å, b = 5.210 Å, c = 5.316 Å and β = 99.21° (Suzuki-Muresan et al., Journal of Applied Crystallography, 2010; COD 2300296). The relaxed volume is 3.3% smaller. In the measured cell, the relaxed fractional coordinates put every atom within 0.08 Å of its measured place."], "notes_on_the_results": {"notes": ["Relaxed ZrO₂: space group P2_1/c, 12 atoms in the primitive cell, 11.35 Å³ per atom, 6.01 g/cm³", "Neighbours: Zr has 7 O at 2.04 to 2.22 Å. O1 has 4 Zr at 2.13 to 2.22 Å. O2 has 3 Zr (2 at 2.04 and 1 at 2.14 Å). The shortest Zr–Zr distance is 3.31 Å.", "Formation energy: −3.819 eV per atom, from ω-Zr (space group P6/mmm; LDA puts this form 15 meV per atom lower than hcp Zr) and O₂ molecules.", "Magnetism: no moments survive from a start with parallel spins.", "Band gap (LDA): 3.60 eV, indirect, from Γ to the zone-boundary point k = (0.5, 0, 0). The least direct gap is 3.66 eV, at a point near k = (0.45, 0, 0.14). Here k is in the reciprocal axes of the conventional cell."]}, "run_times": {"this_calculation": ["LDA single point, 2 runs (12 atoms): 12 s (72 k-points, spin-polarised) and 12 s (280 k-points) on 4 vCPUs (Intel Xeon).", "LDA relaxation (12 atoms, 72 k-points, 8 steps): 24 s on 4 vCPUs (Intel Xeon).", "LDA single point with band energies, 3 runs (12 atoms, 72 k-points): from 5 s (bands at 10 k-points) to 15 s (bands at 136 k-points) on 4 vCPUs (Intel Xeon), summing to 28 s.", "Together these used 5.1 vCPU-minutes."]}}